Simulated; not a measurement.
{"material": "amorphous Sc₀.₉Hf₀.₁O₁.₅₅ on GaN", "family": "amorphous insulators on GaN and silicon carbide", "design": {"channel": "GaN", "host": "Sc", "guest": "Hf", "share": 0.1, "nitrogen": 0}, "what": "one cell of amorphous Sc₀.₉Hf₀.₁O₁.₅₅", "formula": "Hf4Sc36O62", "method": "Quenched from the melt with the learned potential PET-MAD, which also gave the vibrations, and relaxed with its cell in r²SCAN (our DFT code). The gap with vibrations is from one snapshot, so its difference from the gap at rest is noisy. A gap is at Γ. It passes over one filled level for every 20 anions, and up to as many empty ones that are spread over fewer than ten atoms. Our DFT code is version 0.2.0, and VASP is version 6.6.1, in our patched build r10. PET-MAD gives forces in two ways, as the gradient of its energy and by a quicker direct prediction, which needn't agree with it. This cell was quenched with the gradient, and the glasses in the method's own check against measurements with the direct forces. The optical permittivity is from r²SCAN in VASP.", "check_against_measurements": {"summary": "Barriers for holes were compared with 18 photoemission values from three groups, mostly of simple oxides on GaN. A change of insulator within one group's values was 0.63 eV off, against 1.03 eV for predicting no change, but among the metal oxides alone it was hardly better than predicting no change. Barriers for electrons failed the same check (1.6 eV off, no better than no change), and oxynitrides, the interface's own dipole and the other properties are unchecked.", "properties": {"barrier for holes": {"bar": "missed, with an error in a change of 0.63 eV, where 0.5 was allowed and predicting no change gives 1.03", "least_change_taken_as_resolved": "0.65 eV"}}, "failed": {"barrier for electrons": "an error in a change of 1.63 eV, against a bar of 0.50 and 1.60 for predicting no change"}}, "known_limit": "Against 12 measured cases on GaN and SiC, ten of this method's conduction edges were within about 0.8 eV, as often high as low. MgO's was about 3 eV too low, and that of an oxide of Al and Ti 1.5 eV too high. So a change in the barrier for electrons between insulators was no better than predicting none.", "caveats": ["By our own rule, a cell is partly crystallised if its cations' strongest Bragg peak is over half a perfect crystal's. Glassy ones have 0.15 to 0.4 of it, and some lie between.", "The hybrid's gaps of these glasses can miss those of real films by about 2 eV either way. Silica's is 9.9 eV against a measured 8.9 (Afanas'ev and Stesmans, 2000), and MgO's barriers on GaN are 2.3 eV for holes and 0.1 for electrons, against a measured 1.2 and 2.8 (Supardan and colleagues, 2019)."], "quench_ps": 14.4, "partly_crystallised": false, "density_g_cm3": 4.385, "optical_permittivity_zz": 4.244, "gap_ev": {"r2scan": 4.471, "hse06": 5.691, "dielectric_dependent_pbe0": 6.312, "dielectric_dependent_pbe0_with_vibrations": 6.181}, "cations": {"Hf": {"anions_around": 6.5, "median_bond_angstrom": 2.069}, "Sc": {"anions_around": 5.944, "median_bond_angstrom": 2.117}}, "largest_force_left_ev_angstrom": 0.057, "structure_from_learned_potential": {"lattice_angstrom": [[10.817, 0.0, 0.0], [0.0, 10.817, 0.0], [0.0, 0.0, 10.817]], "sites_fractional": [["O", 0.4239, 0.8905, 0.6901], ["O", 0.316, 0.4239, 0.981], ["Sc", 0.046, 0.6258, 0.1874], ["O", 0.6803, 0.5367, 0.459], ["Sc", 0.7985, 0.6288, 0.3238], ["Sc", 0.783, 0.9982, 0.8423], ["O", 0.3971, 0.3672, 0.7113], ["Sc", 0.73, 0.2835, 0.843], ["O", 0.9487, 0.5281, 0.3289], ["O", 0.6057, 0.2812, 0.2359], ["Sc", 0.9747, 0.4305, 0.8793], ["O", 0.5653, 0.467, 0.968], ["Sc", 0.6838, 0.8353, 0.105], ["O", 0.7662, 0.7429, 0.5246], ["O", 0.6169, 0.7038, 0.9967], ["Sc", 0.4082, 0.2165, 0.3554], ["Sc", 0.4951, 0.0451, 0.9923], ["Sc", 0.4135, 0.9599, 0.5252], ["O", 0.4743, 0.7401, 0.2072], ["Sc", 0.8044, 0.6895, 0.7016], ["O", 0.6146, 0.941, 0.8931], ["Sc", 0.7782, 0.4326, 0.5874], ["Sc", 0.5681, 0.4552, 0.3252], ["Hf", 0.1425, 0.8665, 0.4331], ["O", 0.6049, 0.2089, 0.9917], ["O", 0.4348, 0.5715, 0.4078], ["O", 0.9124, 0.5529, 0.6304], ["O", 0.0291, 0.2366, 0.5136], ["O", 0.4204, 0.5986, 0.6383], ["O", 0.5037, 0.3305, 0.4729], ["Sc", 0.5045, 0.8022, 0.8284], ["O", 0.8458, 0.1421, 0.9435], ["O", 0.7934, 0.0464, 0.4887], ["Sc", 0.2139, 0.5981, 0.9163], ["O", 0.1748, 0.1792, 0.7412], ["O", 0.6411, 0.3965, 0.7131], ["O", 0.8663, 0.656, 0.1157], ["O", 0.1476, 0.9668, 0.866], ["O", 0.7693, 0.2846, 0.4884], ["O", 0.8197, 0.3754, 0.0002], ["Sc", 0.088, 0.4028, 0.3866], ["Sc", 0.933, 0.9542, 0.1728], ["Sc", 0.5313, 0.2474, 0.6396], ["Hf", 0.4613, 0.6161, 0.0633], ["O", 0.1011, 0.7209, 0.8242], ["O", 0.8817, 0.3234, 0.7409], ["O", 0.3891, 0.1264, 0.6186], ["Sc", 0.8735, 0.1691, 0.6057], ["O", 0.9469, 0.0513, 0.736], ["Sc", 0.0382, 0.1244, 0.8961], ["Sc", 0.7006, 0.163, 0.367], ["O", 0.3731, 0.1641, 0.9], ["O", 0.1441, 0.4752, 0.7836], ["O", 0.5709, 0.9741, 0.1473], ["O", 0.4013, 0.6452, 0.8821], ["O", 0.2627, 0.3078, 0.4517], ["O", 0.3225, 0.8319, 0.4071], ["O", 0.3284, 0.2326, 0.1786], ["Sc", 0.1795, 0.3785, 0.1112], ["Sc", 0.5564, 0.6722, 0.5335], ["O", 0.8745, 0.8331, 0.7885], ["O", 0.1327, 0.7258, 0.3183], ["O", 0.0882, 0.2725, 0.2397], ["Hf", 0.1919, 0.1661, 0.5554], ["O", 0.5269, 0.0725, 0.3909], ["O", 0.1743, 0.5228, 0.5128], ["Sc", 0.261, 0.314, 0.8351], ["O", 0.3022, 0.9718, 0.1649], ["Sc", 0.758, 0.2219, 0.0983], ["Sc", 0.5052, 0.517, 0.7807], ["O", 0.1863, 0.4998, 0.2524], ["Sc", 0.3068, 0.6506, 0.2938], ["O", 0.0966, 0.2908, 0.9516], ["O", 0.273, 0.0781, 0.3935], ["O", 0.3761, 0.909, 0.9276], ["O", 0.6217, 0.6749, 0.7255], ["Sc", 0.7274, 0.8891, 0.4351], ["O", 0.055, 0.9848, 0.3192], ["O", 0.0729, 0.0521, 0.0796], ["Sc", 0.7416, 0.5454, 0.0283], ["O", 0.5492, 0.8426, 0.4511], ["Sc", 0.3496, 0.4615, 0.5379], ["O", 0.276, 0.6826, 0.0843], ["O", 0.0735, 0.5253, 0.0246], ["O", 0.8125, 0.1038, 0.2261], ["O", 0.0534, 0.7763, 0.5709], ["O", 0.0522, 0.8042, 0.0911], ["Sc", 0.4481, 0.9094, 0.2694], ["Sc", 0.3103, 0.0259, 0.7816], ["Sc", 0.213, 0.8812, 0.0306], ["Sc", 0.0513, 0.8888, 0.7223], ["O", 0.8333, 0.9, 0.0179], ["Hf", 0.1752, 0.1085, 0.2262], ["O", 0.7888, 0.8285, 0.2704], ["O", 0.8533, 0.5907, 0.8734], ["O", 0.689, 0.1454, 0.7241], ["O", 0.6775, 0.549, 0.2096], ["Sc", 0.9368, 0.7438, 0.9557], ["Sc", 0.0864, 0.6025, 0.6473], ["O", 0.1862, 0.975, 0.5972], ["Sc", 0.4689, 0.3283, 0.0677], ["O", 0.4373, 0.4754, 0.1859]]}, "structure_after_r2scan": {"lattice_angstrom": [[10.668, 0.346, -0.009], [0.346, 10.997, 0.255], [-0.009, 0.255, 10.747]], "sites_fractional": [["O", 0.4309, 0.8884, 0.685], ["O", 0.315, 0.4161, 0.9781], ["Sc", 0.0387, 0.6307, 0.1889], ["O", 0.6686, 0.5548, 0.4701], ["Sc", 0.7907, 0.641, 0.3437], ["Sc", 0.7823, 0.0015, 0.8431], ["O", 0.3967, 0.3631, 0.7136], ["Sc", 0.7285, 0.285, 0.8477], ["O", 0.9434, 0.5351, 0.3335], ["O", 0.6113, 0.2895, 0.2366], ["Sc", 0.9704, 0.4357, 0.869], ["O", 0.5681, 0.4707, 0.9734], ["Sc", 0.7024, 0.8251, 0.1022], ["O", 0.7932, 0.7523, 0.5123], ["O", 0.6159, 0.7078, 0.9948], ["Sc", 0.4135, 0.2204, 0.3552], ["Sc", 0.4923, 0.0394, 0.9993], ["Sc", 0.4275, 0.9712, 0.5197], ["O", 0.4596, 0.7254, 0.2111], ["Sc", 0.796, 0.6959, 0.6935], ["O", 0.6131, 0.9447, 0.8901], ["Sc", 0.7735, 0.4382, 0.595], ["Sc", 0.5726, 0.4612, 0.3325], ["Hf", 0.1532, 0.8578, 0.4359], ["O", 0.6004, 0.2067, 0.9973], ["O", 0.4259, 0.5671, 0.412], ["O", 0.9095, 0.5514, 0.6404], ["O", 0.026, 0.2433, 0.5104], ["O", 0.3898, 0.5957, 0.64], ["O", 0.5007, 0.3345, 0.4731], ["Sc", 0.5124, 0.8019, 0.8334], ["O", 0.8455, 0.142, 0.946], ["O", 0.8075, 0.0505, 0.4954], ["Sc", 0.214, 0.5934, 0.914], ["O", 0.1708, 0.1807, 0.7383], ["O", 0.635, 0.3967, 0.7145], ["O", 0.8568, 0.6674, 0.1074], ["O", 0.1488, 0.9619, 0.8629], ["O", 0.7636, 0.2964, 0.4924], ["O", 0.8191, 0.3742, 0.9994], ["Sc", 0.0825, 0.3977, 0.3861], ["Sc", 0.9403, 0.9527, 0.1691], ["Sc", 0.5326, 0.2437, 0.6404], ["Hf", 0.4652, 0.6172, 0.0613], ["O", 0.0973, 0.721, 0.824], ["O", 0.8805, 0.323, 0.743], ["O", 0.389, 0.1268, 0.6207], ["Sc", 0.8749, 0.173, 0.6082], ["O", 0.9467, 0.052, 0.7415], ["Sc", 0.0376, 0.1267, 0.8936], ["Sc", 0.711, 0.1729, 0.3744], ["O", 0.3674, 0.1509, 0.8952], ["O", 0.1436, 0.4758, 0.7833], ["O", 0.5749, 0.9552, 0.1552], ["O", 0.4008, 0.6483, 0.8806], ["O", 0.2617, 0.3045, 0.4491], ["O", 0.3373, 0.8256, 0.4314], ["O", 0.3361, 0.2301, 0.1752], ["Sc", 0.171, 0.3754, 0.1058], ["Sc", 0.5112, 0.6834, 0.5299], ["O", 0.866, 0.8352, 0.779], ["O", 0.1408, 0.7257, 0.316], ["O", 0.0893, 0.269, 0.2385], ["Hf", 0.192, 0.1634, 0.5536], ["O", 0.5493, 0.0895, 0.415], ["O", 0.1633, 0.5129, 0.5071], ["Sc", 0.2596, 0.3071, 0.8349], ["O", 0.3065, 0.9663, 0.1611], ["Sc", 0.7593, 0.2196, 0.0996], ["Sc", 0.4962, 0.5177, 0.7783], ["O", 0.1769, 0.4931, 0.2457], ["Sc", 0.3011, 0.626, 0.2797], ["O", 0.0942, 0.2909, 0.9499], ["O", 0.2909, 0.078, 0.3902], ["O", 0.3812, 0.9028, 0.9318], ["O", 0.6088, 0.6713, 0.7108], ["Sc", 0.7392, 0.9028, 0.4276], ["O", 0.0676, 0.9838, 0.3167], ["O", 0.078, 0.0503, 0.0767], ["Sc", 0.7452, 0.5455, 0.0324], ["O", 0.5619, 0.8485, 0.4385], ["Sc", 0.3428, 0.4528, 0.5396], ["O", 0.2716, 0.6752, 0.0788], ["O", 0.0652, 0.5313, 0.0213], ["O", 0.8151, 0.0988, 0.2303], ["O", 0.0618, 0.776, 0.5731], ["O", 0.0502, 0.8028, 0.0887], ["Sc", 0.4482, 0.886, 0.2696], ["Sc", 0.3121, 0.0206, 0.7806], ["Sc", 0.2135, 0.8768, 0.0309], ["Sc", 0.0511, 0.8889, 0.7204], ["O", 0.8381, 0.9047, 0.0121], ["Hf", 0.1816, 0.1039, 0.2235], ["O", 0.806, 0.8307, 0.2695], ["O", 0.8473, 0.5958, 0.8726], ["O", 0.6919, 0.1518, 0.7273], ["O", 0.6768, 0.5598, 0.2158], ["Sc", 0.938, 0.7409, 0.9469], ["Sc", 0.0849, 0.6003, 0.6415], ["O", 0.179, 0.9784, 0.5921], ["Sc", 0.4733, 0.3328, 0.0771], ["O", 0.4339, 0.479, 0.1916]]}, "run_times": ["r²SCAN and HSE06 on the channel's crystal in our DFT code (4 atoms): 11 s on 16 vCPUs (Intel Xeon).", "melt and quench of the insulator on the channel with PET-MAD, 10 runs (284 atoms): 845 to 1,725 s each on 16 vCPUs (AMD EPYC, Intel Xeon).", "r²SCAN relaxation of the stack in our DFT code, 10 runs (374 atoms): 488 to 938 s each on 16 vCPUs (Intel Xeon).", "melt, quench and vibrations of the glass with PET-MAD, on its energy's gradient, 6 runs (102 atoms): 3,216 to 3,422 s each on 4 vCPUs (AMD EPYC).", "r²SCAN relaxation of the glass in our DFT code, 6 runs (102 atoms): 99 to 364 s each on 16 vCPUs (AMD EPYC, Intel Xeon).", "levels of the glass in our DFT code, once with HSE06 and twice with dielectric-dependent PBE0, 6 runs (102 atoms): 212 to 529 s each on 16 vCPUs (AMD EPYC, Intel Xeon)."]}